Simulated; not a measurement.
{"formula": "BaMgAgBi2", "space_group": "I-4m2", "property": "electric field gradients and quadrupole couplings", "method": {"name": "r²SCAN+rVV10", "program": "dft", "known_error": "In our tests on 74 crystals, 83 quadrupole couplings of various elements lay typically 10% from the measured ones, and within 25% four times in five, though small ones can be far off."}, "notes": ["The gradients are for atoms at rest. Vzz is the tensor's principal value of largest size. A coupling is the size of eQVzz/h, for the isotope's tabulated quadrupole moment Q (Stone, IAEA, INDC(NDS)-0833, 2021, and for Bi arXiv:2503.19488). The gradients are calculated with harder PAW data than usual, which can change the gradients at elements other than Bi by about a tenth.", "Spin–orbit coupling is left out, which can move the gradients at and beside Bi. In our tests it moved some heavy elements' by next to nothing, and Bi's in Bi₂Se₃ by over half."], "caution": "Some of these results are doubtful; see the notes after them.", "structure": {"cell": {"a": 4.656, "c": 13.933}, "sites": [["Ba", "2a", 0, 0, 0], ["Mg", "2c", 0, 0.5, 0.25], ["Ag", "2d", 0, 0.5, 0.75], ["Bi", "4e", 0, 0, 0.3778]], "relaxed_in": "r²SCAN+rVV10", "starting_structure": "a calculated one from the Alexandria database"}, "values": {"sites": {"Ba": {"Vzz_1e21_V_per_m2": 2.8, "asymmetry": 0.0, "isotope": "137Ba", "quadrupole_coupling_size_MHz": 16.0, "highest_NQR_line_MHz": 7.98}, "Mg": {"Vzz_1e21_V_per_m2": 0.21, "asymmetry": 0.0, "isotope": "25Mg", "quadrupole_coupling_size_MHz": 1.02, "highest_NQR_line_MHz": 0.305}, "Ag": {"Vzz_1e21_V_per_m2": 0.23, "asymmetry": 0.0}, "Bi": {"Vzz_1e21_V_per_m2": 41.2, "asymmetry": 0.64, "Vzz_axis": "along c", "isotope": "209Bi", "quadrupole_coupling_size_MHz": 420, "highest_NQR_line_MHz": 67.7}}}, "ground_state": {"method": "r²SCAN+rVV10", "program": "dft", "energy_above_hull_meV_per_atom": 84, "magnetic_order": "none"}, "notes_on_the_results": {"notes": ["By Löwdin's projections, Bi's p orbital along the axis of Vzz holds 1.25 electrons, and the two across it 1.42 each on average. These counts move charge from anions to cations, so they compare only between sites with like neighbours, and to about 0.03 electron. In our tests an imbalance of under 0.2 electron followed the gradient poorly.", "At Ba, Mg and Ag, a coarser mesh of k-points may change the gradient by up to a quarter, or by 0.04 × 10²¹ V/m² where it is small.", "The remaining notes are on the crystal's structure and ground state.", "Spin–orbit coupling takes the ground state's density of states at the Fermi level from 0.39 to 0.31 per eV per atom."]}, "run_times": {"this_property": ["r²SCAN+rVV10 single point with electric field gradients (5 atoms, 2,700 k-points, 800 eV cutoff): 60 s on 16 vCPUs (AMD EPYC).", "r²SCAN+rVV10 single point with electric field gradients (5 atoms, 1,200 k-points, 800 eV cutoff): 62 s on 4 vCPUs (AMD EPYC).", "r²SCAN+rVV10 single point (5 atoms, 576 k-points): 21 s on 4 vCPUs (AMD EPYC).", "Together these used 22 vCPU-minutes."]}}